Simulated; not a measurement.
{"formula": "RbUTaS6", "space_group": "P312", "property": "effective masses", "method": {"name": "r²SCAN+rVV10 without spin–orbit coupling or phonons, as the bare bands' conductivity masses, averaged over each edge's carriers at 300 K", "program": "The DFT code and BoltzTraP2 26.3.1"}, "notes": ["A carrier's mass is the harmonic mean over directions.", "The distance to the next band is the least at one k-point, among the states within 0.1 eV of the edge.", "A density-of-states mass gives the effective density of states at 300 K, and can lie under the conductivity mass where a band isn't parabolic.", "Values are capped at 50 mₑ. A heavier mass is only rough, and the interpolation's noise can make it far too light.", "In reality an actinide's 5f bands are much changed by spin–orbit coupling and by correlation, which are left out, so the figures for any edge that is made of them are only a rough guide.", "Coordinates of k are in the reciprocal axes of the conventional cell.", "The remaining notes are on the crystal's structure and ground state.", "The gap in r²SCAN+rVV10 is typically 20 to 30% too narrow, by our tests.", "With spin–orbit coupling a gap in r²SCAN+rVV10 is usually too narrow, so it needn't be nearer the real one than the gap without."], "caution": "Some of these results are doubtful; see the notes after them.", "structure": {"cell": {"a": 6.466, "c": 7.308}, "sites": [["Rb", "1a", 0, 0, 0], ["U", "1d", "1/3", "2/3", 0.5], ["Ta", "1f", "2/3", "1/3", 0.5], ["S", "6l", 0.3853, 0.0119, 0.3019]], "relaxed_in": "r²SCAN+rVV10", "starting_structure": "a calculated one from the Alexandria database"}, "values": {"electron_mass_mₑ": "over 50", "electron_masses_by_direction_mₑ": {"in the ab plane": 45, "along c": "over 50"}, "electron_density_of_states_mass_mₑ": 24, "effective_density_of_conduction_states_at_300_K_per_cm3": 2.9e+21, "conduction_bottom_at": "A", "distance_to_the_next_conduction_band_eV": 0.0, "hole_mass_mₑ": 1.4, "hole_masses_by_direction_mₑ": {"in the ab plane": 1.3, "along c": 1.7}, "hole_density_of_states_mass_mₑ": 2.4, "effective_density_of_valence_states_at_300_K_per_cm3": 9.1e+19, "valence_top_at": "near k = (0.66, −0.33, 0.02)", "distance_to_the_next_valence_band_eV": 0.3}, "ground_state": {"method": "r²SCAN+rVV10", "program": "dft", "energy_above_hull_meV_per_atom": 97, "magnetic_order": "none"}, "notes_on_the_results": {"notes": ["Electrons, whose edge lies at A: 44.7 mₑ in the ab plane and 160 along c, with a harmonic mean of 59. Their density-of-states mass, with all bands and valleys, is 23.9 mₑ. At the edge's own wavevector, the next band lies 0.25 eV higher. Among the states within 0.1 eV of the edge, that vertical distance falls to zero.", "HSE06 puts the conduction bottom at M, so the electrons' masses may differ from these."], "on_the_method": {"known_error": "We have no test on bands as narrow as its electrons', whose masses depend strongly on the functional, and whose real carriers often hop as small polarons."}}, "run_times": {"this_property": ["r²SCAN+rVV10 single point with band energies, 2 runs (9 atoms, 4×4×4 k-mesh): 15 s (bands at 1 k-point) and 26 s (bands at 40 k-points) on 4 vCPUs (Intel Xeon).", "r²SCAN+rVV10 single point with band energies, 4 runs (9 atoms, 4×4×4 k-mesh): from 15 s (bands at 76 k-points) to 31 s (bands at 320 k-points) on 16 vCPUs (Intel Xeon), summing to 94 s.", "BoltzTraP2, band interpolation and Boltzmann transport (9 atoms, 8 bands, 275 irreducible k-points): 6 s on 4 vCPUs (AMD EPYC).", "Together these used 28 vCPU-minutes."]}}